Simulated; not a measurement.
{"formula": "Nb5V5Ge6", "space_group": "Amm2", "property": "Bader charges", "method": {"name": "r²SCAN, with Bader's analysis of the density", "program": "our DFT code", "known_error": "In our tests on over 100 crystals, our DFT code's and VASP's mean charges of an element differed by 0.01 e in the median, and by about 0.3 e at most, in perchlorates, where our DFT code's match a calculation with all the electrons."}, "notes": ["Sites are numbered by element in the order of the structure's list, and are given only where an element's atoms differ by 0.05 e or more.", "A Bader charge is not an oxidation state: in a salt it's usually smaller, and in an alloy it also counts how the atoms share the space.", "Our own script averages the atoms' charges, and gives any maximum of the density on a bond between two like atoms of a non-metal or metalloid to those atoms.", "Electrons between the atoms, as in an electride, count as an atom's unless the density has a maximum there.", "The remaining notes are on the crystal's structure and ground state.", "r²SCAN can give a metal moments that are too large, or that the real one lacks, and can choose the wrong order."], "values": {"mean_charges_e": {"Nb": 0.75, "V": 0.79, "Ge": -1.29}, "charges_of_unlike_sites_e": {"Nb1": 0.72, "Nb2": 0.73, "Nb3": 0.79, "V1": 0.85, "V2": 0.78, "Ge1": -1.26, "Ge2": -1.3, "Ge3": -1.26, "Ge4": -1.32}, "mean_basin_volumes_Å3": {"Nb": 16.0, "V": 11.1, "Ge": 18.2}}, "structure": {"cell": {"a": 5.042, "b": 12.923, "c": 7.497}, "sites": [["Nb", "2a", 0, 0, 0], ["Nb", "4d", 0, 0.1133, 0.3456], ["Nb", "4e", 0.5, 0.1274, 0.1011], ["V", "2b", 0.5, 0, 0.4885], ["V", "8f", 0.2537, 0.1683, 0.7331], ["Ge", "2a", 0, 0, 0.6381], ["Ge", "2b", 0.5, 0, 0.8285], ["Ge", "4d", 0, 0.204, 0.0282], ["Ge", "4e", 0.5, 0.1919, 0.4297]], "relaxed_in": "r²SCAN", "starting_structure": "a calculated one from the Alexandria database"}, "ground_state": {"method": "r²SCAN", "program": "our DFT code", "energy_above_hull_meV_per_atom": 26, "magnetic_order": "antiferromagnetic"}, "run_times": {"this_property": ["Our DFT code, r²SCAN single point with Bader charges (32 atoms, 180 k-points, spin-polarised): 5.4 min on 16 vCPUs (AMD EPYC)."]}}